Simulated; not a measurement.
{"fragment": "Sc(Me-amd)Cp2", "formula": "ScC14H19N2", "abbreviations": {"Me-amd": "N,N'-dimethylacetamidinate, C4H9N2", "Cp": "cyclopentadienyl, C5H5"}, "face": "ScSi(010)", "about": "Part of a network of reactions for the thermal atomic layer deposition of ScSi on itself. The slab was cut from the crystal at rev-vdW-DF2's lattice (a = 3.975, b = 9.870, c = 3.658 Å), and is 7.6 Å thick, with its lowest 50% of atoms held and Sc and Si outermost. In rev-vdW-DF2 it had the lowest surface energy of 26 endings of 9 low-index faces that aren't polar, each in its smallest cell, at chemical potentials midway between those of the film's equilibria with its two neighbouring solids. In rev-vdW-DF2's tests of this slab with Cl, CO and an adatom, a finer k-mesh than the energies' moved an energy of adsorption by up to 0.01 eV (0.6%), a wider cell (where the site was the same) by 0.007 eV (0.3%), and more held layers by 0.02 eV (1.1%), where the percentages are of those energies' mean size. Its low work function can bring the program's warning of density in the vacuum, but 7.5 Å more vacuum moved the energies of HN(CH₃)₂, CH₃ and Br by at most 0.001 eV (0.1% of their binding).", "method": "Plane-wave PAW DFT. rev-vdW-DF2 made the structures and vibrations, from starts that learned potentials proposed, and r²SCAN+rVV10, optB88-vdW and RPBE are single points on those structures. optB88-vdW is close kin to rev-vdW-DF2, so their agreement shows little, and RPBE has no dispersion, so it binds large fragments too weakly. A star marks what is adsorbed. Each fragment is alone in its cell on a clean face, where a film that grows is crowded and rough. Energies are electronic, with no zero-point energy unless they say so. The slab is Sc44Si44, with its lowest 44 atoms held, in a cell of 1.60 nm² by 27.5 Å, with a dipole correction. Its k-mesh is 2×2 shifted for structures and 2×2 shifted for energies, which are extrapolated from a Gaussian smearing of 0.2 eV. Each energy had a search for lower electronic states. rev-vdW-DF2's also tested for a magnet, and the other methods have spin only where it found one. Free molecules and solids were relaxed in rev-vdW-DF2 too, in cells and meshes of their own, and each method has one cutoff for them and the slab. Atoms count as bonded within 1.22 times the sum of their covalent radii plus 0.1 Å, and hollows of different stacking aren't told apart. Wavenumbers are with the slab held still, so by the reduced mass the stretch of a bond to one of its atoms is too low, by up to about half where that atom is much the lighter.", "search": "The learned potential PET-MAD relaxed 112 starts, which were made by bringing the free molecule down onto the face, so a form that lies behind a barrier isn't among them. It then tried 96 changes to the lowest. Another learned potential relaxed 144 more starts. DFT relaxed 3 of the proposed structures.", "known_errors": ["Against 9 binding energies of H, O and small molecules on Ru, Rh and Ir, derived from measurements, the mean absolute error was 0.33 eV (29% of the mean size) in rev-vdW-DF2, 0.49 (43%) in r²SCAN+rVV10, 0.33 (29%) in optB88-vdW and 0.29 (25%) in RPBE. In rev-vdW-DF2, all of them were too strong. RPBE's error is mostly that of NH₃ and two alkanes, which it binds too weakly or not at all. In rev-vdW-DF2, 7 differences between them of over 0.2 eV (0.61 on average) were 25% off, and 100% had the right sign. So rev-vdW-DF2 missed our pass mark (0.2 eV and 25%, with differences under 50% off and 85% right in sign). Trends between faces are barely tested. No measured case had a halogen, a precursor or a large ligand, or was on Mo or a compound.", "In all 26 whole reactions that were checked against tabulated enthalpies (of metal halides, carbonyls and RuO₄), all four methods put the way from the gaseous precursor to the film too far uphill, by a mean 1.6 to 1.9 eV a molecule (47% to 57% of the mean size). Their spread doesn't show this error, and how it's shared among the steps is unknown.", "A random 75 early fragments were searched again, about three times as hard and from another seed. In rev-vdW-DF2 that found a state over 0.1 eV lower (3% of a mean formation energy) in 6 of them, by at most 0.8 eV. The larger ones among them had had about 50 to 65 starts on PET-MAD, where later ones have 112."], "in_rev-vdW-DF2": {"bonded": "Sc to 4 Sc and 1 Si; N to 1 Sc (×2); C to 1 Sc (×5); H to 1 Sc; C to 2 Sc", "bonds_to_the_slab_Å": {"Sc1–Si(s)": [2.74], "Sc1–Sc(s)": [3.27, 3.3, 3.65, 3.65], "N6–Sc(s)": [2.17], "N12–Sc(s)": [2.2], "C23–Sc(s)": [2.6], "H24–Sc(s)": [2.23], "C27–Sc(s)": [2.64], "C29–Sc(s)": [2.66, 2.81], "C31–Sc(s)": [2.64], "C33–Sc(s)": [2.58], "C35–Sc(s)": [2.55]}, "own_bonds_Å": {"Sc1–N6": 2.5, "C2–N6": 1.46, "Sc1–C7": 2.37, "N6–C7": 1.37, "C7–C8": 1.5, "Sc1–N12": 2.29, "C7–N12": 1.39, "N12–C13": 1.46, "Sc1–C17": 2.5, "Sc1–C19": 2.56, "C17–C19": 1.43, "Sc1–C21": 2.61, "C19–C21": 1.41, "Sc1–C23": 2.52, "C21–C23": 1.42, "Sc1–C25": 2.48, "C17–C25": 1.42, "C23–C25": 1.43, "C27–C29": 1.41, "C29–C31": 1.43, "C31–C33": 1.4, "Sc1–C35": 2.81, "C27–C35": 1.42, "C33–C35": 1.44, "Sc1–H36": 2.25}, "bader_charge_e": -1.27, "bader_charges_e": {"Sc1": 1.46, "C2": 0.31, "N6": -1.21, "C7": 0.69, "C8": 0.03, "N12": -1.22, "C13": 0.32, "C17": -0.15, "C19": -0.14, "C21": -0.15, "C23": -0.29, "C25": -0.14, "C27": -0.11, "C29": -0.2, "C31": -0.12, "C33": -0.13, "C35": -0.25}, "work_function_eV": {"clean": 2.94, "with_it": 2.83}, "d_band_centre_of_the_bonded_atoms_when_clean_eV": 1.38, "largest_move_of_a_slab_atom_Å": 0.54, "wavenumbers_cm-1": "62 70 73 81 102 114 123 132 137 146 168 170 174 187 193 199 201 214 229 249 257 288 301 306 323 333 339 401 422 499 576 579 584 589 597 700 738 744 754 763 786 796 799 814 822 830 859 862 884 905 934 976 979 998 1006 1018 1020 1043 1046 1057 1067 1070 1074 1096 1115 1120 1122 1143 1223 1241 1302 1327 1332 1348 1351 1364 1365 1390 1399 1407 1409 1413 1415 1417 1430 1435 1436 1458 1466 2843 2845 2861 2875 2889 2914 2933 2939 2947 2972 3013 3056 3112 3117 3130 3138 3157 3181 3213", "poses_and_their_eV_above_it_on_the_structures_mesh": [["Sc to 4 Sc and 1 Si; N to 1 Sc (×2); C to 1 Sc (×5); H to 1 Sc; C to 2 Sc", 0.0], ["C to 1 Sc; H to 1 Sc", 1.42]]}, "doubts": ["Some of these results are doubtful; see the notes after them."], "notes_on_the_results": {"doubts": ["It has a ring that lies on the slab, and holds its Sc by only one carbon, so it's well on the way to splitting.", "In DFT 1 of its 3 starts didn't stay whole, and the lowest of those became Sc(Me-amd)(Cp)* + (Cp)*, so this minimum may be a high and short-lived one, whose energy is no guide to how strongly the face binds it."]}, "run_times": ["a search for a fragment's poses with the learned potential PET-MAD (124 atoms): 2,016 s on 16 vCPUs (Intel Xeon).", "relaxations with a learned potential, and not DFT (124 atoms): 39 s on one shared H100.", "rev-vdW-DF2 relaxation of a slab, 4 runs (88 to 124 atoms): 95 to 1,629 s each on 16 vCPUs (AMD EPYC, Intel Xeon).", "rev-vdW-DF2 single point on a slab, with a search for lower electronic states, 3 runs (88 to 124 atoms): 34 to 544 s each on 16 vCPUs (AMD EPYC, Intel Xeon).", "r²SCAN+rVV10 single point on a slab, with a search for lower electronic states, 2 runs (88 to 124 atoms): 173 to 178 s each on 16 vCPUs (AMD EPYC, Intel Xeon).", "optB88-vdW single point on a slab, with a search for lower electronic states, 2 runs (88 to 124 atoms): 49 to 71 s each on 16 vCPUs (AMD EPYC).", "RPBE single point on a slab, with a search for lower electronic states, 2 runs (88 to 124 atoms): 48 to 50 s each on 16 vCPUs (Intel Xeon).", "rev-vdW-DF2 force constants of an adsorbate by finite differences in the DFT code, 6 runs (124 atoms): 1,141 to 2,321 s each on 16 vCPUs (AMD EPYC, Intel Xeon)."]}